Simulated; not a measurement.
{"property": "formation energy and charge levels of a defect in a 2D semiconductor or insulator", "host": "monolayer ZrS₂ (1T)", "formula": "ZrS2", "defect": "Zn on a site of Zr", "symbol": "Zn_Zr", "series": ["Atoms on a site of Zr, in monolayer ZrS₂, with what is put in changing", "Monolayers with Zn on the site of a cation, with the host changing"], "method": "Plane-wave PAW DFT in our DFT code, on a free-standing monolayer that repeats only in its plane, with no symmetry and no vibrations. r²SCAN+rVV10 made 84 rough relaxations in a cell of 36 sites at one k-point, from different sites, remade bonds, random moves and net spins, and from the lowest neutral shapes among 120 relaxations in a learned potential. The search had no starts from the learned potential PET-MAD. In 3,051 other cases its starts gave a neutral form over 0.1 eV (4% of a typical gap) below the other first starts' in 1.0%, and such a form of another defect in 2.4%. That test covered only neutral states. r²SCAN+rVV10 relaxed the lowest few at each charge in the main cell of 108 sites at Γ, and HSE06, which has no dispersion here, relaxed the lowest few of those, and each charge's shape at the next. r²SCAN+rVV10 also tried HSE06's lowest. rev-vdW-DF2 relaxed only r²SCAN+rVV10's lowest, or failing that HSE06's. Each of these three functionals has its own lattice, which is held. Forces were brought under 0.025 eV/Å. The charges from −2 to +2 were tried. The screened hybrid is a single point on HSE06's structure. It is r²SCAN with a share of exact exchange that follows the sheet's calculated screening, from 9% at short range to 100% at long range. Spin–orbit coupling is only in the values that name it, which are single points with any moment along the normal. Each listed charge's lowest state in the main cell was tested by our DFT code's search for lower electronic states. A charged cell is corrected to a lone defect by our own form of the dielectric-slab correction (after Komsa and others, Phys. Rev. X 4, 031044), with r²SCAN+rVV10's static polarisabilities and the far atoms' potentials.", "lab_check_and_known_error": "This kind missed its lab check for levels, sites and ionisation energies, and passed it for the type of doping. The levels were measured by tunnelling in Mo and W dichalcogenides on substrates, while these sheets are free, and are themselves uncertain by 0.1 to 0.35 eV. With spin–orbit shifts added, HSE06's one-electron levels missed 21 measured depths by 0.30 eV on average (14% of the gap, against a mark of 10%), mostly by being shallower, and ordered 87% of clearly different pairs rightly. Its charge transition levels missed 12 by 0.29 eV (15%), the screened hybrid's by 0.27 (14%), and both ordered only 55% rightly. HSE06 had the measured type of doping in 24 of 26 cases, and the site, shape or spin in 10 of 14, some of them measured on thicker crystals, and two hosts' ionisation energies missed by 3% on average. Before doubtful measurements were set aside those were 25 of 29, 10 of 15 and, for three hosts, 6%. No formation energy was checked against a measurement. In r²SCAN+rVV10, and mostly in Mo and W dichalcogenides, a cell about twice as large moved formation energies and levels by 0.02 eV on average (under 1% of the mean energy or gap), though a shallow carrier's can move by 0.2. In that functional VASP repeated 49 formation energies to 0.02 eV on average (0.7% of their mean size), and 99 levels to under 0.01 eV (0.3% of the gap). In 59 cases from across this kind, a search with three times the starts found an HSE06 state that was over 0.1 eV lower (4% of a typical gap) at 10 of 195 charges, by up to 0.85 eV, though at none in a Mo or W dichalcogenide.", "definitions": "A defect counts as named while its guests stay near their sites and no other atom leaves its own by most of a bond. Other defects of the same atoms, such as swaps, weren't searched in full. Charge transition levels are thermodynamic, between the lowest shapes and spins found at each charge, and include the weakly screened energy of charging a sheet in vacuum. Of the band gaps, only the screened hybrid's and G₀W₀'s have that energy too, so a level just beyond another method's edge (a negative depth) can be inside a free sheet's gap. The screened hybrid's depths can be a few tenths of an eV too large, as its gap is mostly wider than G₀W₀'s and lacks spin–orbit coupling. A substrate or a dielectric would narrow the gap, and make donors and acceptors shallower. A carrier spreads over the cell if its mean weight on the outer half of the atoms is over 60% of that on all. A charge that is only such a carrier isn't counted, and a method that doesn't hold a charge has no value for its levels. A defect that is positive at mid-gap acts as a donor, and one that is negative as an acceptor, while a neutral one may still be a deep trap. There two charges are given where a level lies within 0.1 eV, and a neutral defect's spread carrier counts as given up. The screening length is 2π times the in-plane polarisability. One-electron levels are Kohn–Sham eigenvalues above that method's valence band, aligned by the far atoms with no charge correction. They're among the ten bands on either side of the last filled one, less those that spread over the cell. Without spin or spin–orbit coupling each holds two electrons. HSE06's solid reservoirs have r²SCAN+rVV10's cells, which are scaled to its own minimum unless they hold layers, chains or molecules. In a limit that is rich in one of the host's elements, the monolayer sets the other's, and no further compound is considered. A method in which the monolayer is unstable against its elements has no such limits. Heights count from the bent sheet, and nearest atoms are in Å from the defect's middle, with z along the normal. Moments are Hirshfeld's. A small v is a vacancy.", "notes": [], "host_values": {"lattice_constants_Å": {"HSE06": [3.678], "r²SCAN+rVV10": [3.678], "rev-vdW-DF2": [3.664]}, "bonds_in_HSE06_Å": {"Zr–S": [2.56]}, "band_gap_eV": {"HSE06": 2.05, "screened hybrid": 2.86, "r²SCAN+rVV10": 1.54, "rev-vdW-DF2": 1.14, "r²SCAN+rVV10 with spin–orbit coupling": 1.49, "G₀W₀ from r²SCAN, on HSE06's structure": 2.77}, "valence_band_from_the_vacuum_eV": {"HSE06": -7.11, "screened hybrid": -7.51, "r²SCAN+rVV10": -6.8, "rev-vdW-DF2": -6.59, "r²SCAN+rVV10 with spin–orbit coupling": -6.76}, "static_screening_length_in_r²SCAN+rVV10_Å": 122.3, "carriers_trapped_by_the_perfect_sheet": {"about": "In the same cells and methods, the sheet with no defect was searched for a pair of holes or of electrons that traps itself, from joined atoms and broken bonds, and in HSE06 for a single carrier, from a few distortions. A positive depth means that they are lower trapped than in the band, and a negative one that the state is metastable. No barrier to trapping was calculated, and none of this was checked against a measurement.", "states": [{"carriers": "two holes", "structure_in_HSE06": "Of the host's atoms, these have drawn together: S–S from 3.68 to 2.08 Å. Of the host's atoms, these have drawn apart: S–Zr from 2.56 to 3.67 Å (×2). The sheet bends by 0.3 Å across the cell.", "transition": "(+2/0)", "above_the_valence_band_eV": {"HSE06": -0.04, "screened hybrid": 0.24, "r²SCAN+rVV10": -0.44}}]}, "formation_energy_eV_per_formula_unit": {"HSE06": -5.29, "r²SCAN+rVV10": -5.19, "rev-vdW-DF2": -4.7}}, "formation_energy_when_neutral_eV": {"from hcp Zn and hcp Zr": {"HSE06": 5.41, "r²SCAN+rVV10": 5.55, "rev-vdW-DF2": 5.13}, "on the two limits": "They are lower bounds, since a guest's own compounds with the host's elements may form first, which can raise them by several eV.", "Zr-rich, with Zn from hcp Zn": {"HSE06": 5.41, "r²SCAN+rVV10": 5.55, "rev-vdW-DF2": 5.13}, "S-rich, with Zn from hcp Zn": {"HSE06": 0.12, "r²SCAN+rVV10": 0.36, "rev-vdW-DF2": 0.43}}, "charge_with_the_Fermi_level_at_mid_gap": {"HSE06": "0", "screened hybrid": "0", "r²SCAN+rVV10": "0", "rev-vdW-DF2": "0"}, "charges_stable_within_the_gap": {"HSE06": [2, 0, -2], "screened hybrid": [2, 0, -2]}, "charge_transition_levels": [{"transition": "(+2/+1)", "caution": "Some of these results are doubtful; see the notes after them.", "from_the_vacuum_eV": {"HSE06": -6.26, "screened hybrid": -6.36, "r²SCAN+rVV10": -6.37, "rev-vdW-DF2": -6.4, "r²SCAN+rVV10 with spin–orbit coupling": -6.37}, "above_the_valence_band_eV": {"HSE06": 0.85, "screened hybrid": 1.15, "r²SCAN+rVV10": 0.43, "rev-vdW-DF2": 0.19, "r²SCAN+rVV10 with spin–orbit coupling": 0.38}, "below_the_conduction_band_eV": {"HSE06": 1.21, "screened hybrid": 1.71, "r²SCAN+rVV10": 1.11, "rev-vdW-DF2": 0.95, "r²SCAN+rVV10 with spin–orbit coupling": 1.11}, "notes_on_the_results": {"caution": ["At the charge +2 the same atoms were 0.4 eV lower as another defect, in HSE06, which isn't counted. In HSE06 the charge +1 is never the lowest (negative U)."]}}, {"transition": "(+1/0)", "from_the_vacuum_eV": {"HSE06": -6.84, "screened hybrid": -6.88, "r²SCAN+rVV10": -6.81, "rev-vdW-DF2": -6.77, "r²SCAN+rVV10 with spin–orbit coupling": -6.81}, "above_the_valence_band_eV": {"HSE06": 0.27, "screened hybrid": 0.63, "r²SCAN+rVV10": -0.01, "rev-vdW-DF2": -0.18, "r²SCAN+rVV10 with spin–orbit coupling": -0.05}, "below_the_conduction_band_eV": {"HSE06": 1.79, "screened hybrid": 2.23, "r²SCAN+rVV10": 1.54, "rev-vdW-DF2": 1.31, "r²SCAN+rVV10 with spin–orbit coupling": 1.54}, "notes_on_the_results": {"caution": ["In HSE06 the charge +1 is never the lowest (negative U)."]}}, {"transition": "(0/-1)", "from_the_vacuum_eV": {"HSE06": -5.49, "screened hybrid": -5.64, "r²SCAN+rVV10": -5.66, "rev-vdW-DF2": -5.64, "r²SCAN+rVV10 with spin–orbit coupling": -5.66}, "above_the_valence_band_eV": {"HSE06": 1.62, "screened hybrid": 1.87, "r²SCAN+rVV10": 1.14, "rev-vdW-DF2": 0.95, "r²SCAN+rVV10 with spin–orbit coupling": 1.1}, "below_the_conduction_band_eV": {"HSE06": 0.43, "screened hybrid": 0.99, "r²SCAN+rVV10": 0.4, "rev-vdW-DF2": 0.19, "r²SCAN+rVV10 with spin–orbit coupling": 0.4}, "notes_on_the_results": {"caution": ["In HSE06 the charge -1 is never the lowest (negative U)."]}}, {"transition": "(-1/-2)", "from_the_vacuum_eV": {"HSE06": -6.23, "screened hybrid": -6.26, "r²SCAN+rVV10": -6.17, "rev-vdW-DF2": -6.18, "r²SCAN+rVV10 with spin–orbit coupling": -6.17}, "above_the_valence_band_eV": {"HSE06": 0.88, "screened hybrid": 1.25, "r²SCAN+rVV10": 0.63, "rev-vdW-DF2": 0.42, "r²SCAN+rVV10 with spin–orbit coupling": 0.59}, "below_the_conduction_band_eV": {"HSE06": 1.17, "screened hybrid": 1.61, "r²SCAN+rVV10": 0.91, "rev-vdW-DF2": 0.72, "r²SCAN+rVV10 with spin–orbit coupling": 0.91}, "notes_on_the_results": {"caution": ["In HSE06 the charge -1 is never the lowest (negative U)."]}}, {"transition": "(+2/0)", "caution": "Some of these results are doubtful; see the notes after them.", "from_the_vacuum_eV": {"HSE06": -6.55, "screened hybrid": -6.62, "r²SCAN+rVV10": -6.59, "rev-vdW-DF2": -6.59, "r²SCAN+rVV10 with spin–orbit coupling": -6.59}, "above_the_valence_band_eV": {"HSE06": 0.56, "screened hybrid": 0.89, "r²SCAN+rVV10": 0.21, "rev-vdW-DF2": 0.01, "r²SCAN+rVV10 with spin–orbit coupling": 0.17}, "below_the_conduction_band_eV": {"HSE06": 1.5, "screened hybrid": 1.97, "r²SCAN+rVV10": 1.32, "rev-vdW-DF2": 1.13, "r²SCAN+rVV10 with spin–orbit coupling": 1.33}, "notes_on_the_results": {"caution": ["At the charge +2 the same atoms were 0.4 eV lower as another defect, in HSE06, which isn't counted."]}}, {"transition": "(0/-2)", "from_the_vacuum_eV": {"HSE06": -5.86, "screened hybrid": -5.95, "r²SCAN+rVV10": -5.92, "rev-vdW-DF2": -5.91, "r²SCAN+rVV10 with spin–orbit coupling": -5.92}, "above_the_valence_band_eV": {"HSE06": 1.25, "screened hybrid": 1.56, "r²SCAN+rVV10": 0.88, "rev-vdW-DF2": 0.68, "r²SCAN+rVV10 with spin–orbit coupling": 0.84}, "below_the_conduction_band_eV": {"HSE06": 0.8, "screened hybrid": 1.3, "r²SCAN+rVV10": 0.65, "rev-vdW-DF2": 0.45, "r²SCAN+rVV10 with spin–orbit coupling": 0.65}}], "agreement_of_the_methods": "HSE06, r²SCAN+rVV10 and rev-vdW-DF2 agree on the sign of the formation energy from the elements, and span 0.42 eV, or 8% of the largest. HSE06, screened hybrid, r²SCAN+rVV10 and rev-vdW-DF2 agree on its charge at mid-gap. From the vacuum, the 4 functionals' (+2/+1) levels span 0.14 eV, or 7% of HSE06's gap. From the vacuum, the 4 functionals' (+1/0) levels span 0.11 eV, or 5% of HSE06's gap. From the vacuum, the 4 functionals' (0/-1) levels span 0.17 eV, or 8% of HSE06's gap. From the vacuum, the 4 functionals' (-1/-2) levels span 0.09 eV, or 4% of HSE06's gap. From the vacuum, the 4 functionals' (+2/0) levels span 0.07 eV, or 3% of HSE06's gap. From the vacuum, the 4 functionals' (0/-2) levels span 0.09 eV, or 4% of HSE06's gap.", "states": [{"charge": 2, "method": "HSE06", "net_spin_μB": 0, "structure": "One S lies 0.26 Å along the normal and 1.17 Å sideways from a site of Zr, with 2 S at 2.06 Å, 1 Zn at 2.37 Å and 2 Zr at 3.02 Å. From it, that site's other neighbours are 3 S at 3.46 and 3.75 (×2) Å. One Zn lies 0.80 Å along the normal and 0.87 Å sideways from a site of Zr, with 4 S at 2.26 (×2), 2.37 and 2.42 Å and 2 Zr at 3.07 Å. A site of S is empty, and around it Zr–Zr is 4.06 Å, against 3.68 Å in the perfect sheet. Those two sites are 2.56 Å apart. The sheet bends by 0.4 Å across the cell.", "Bader_charges_e": ["S -0.26", "Zn +0.91"], "one_electron_levels_in_the_gap_eV": {"HSE06": [], "r²SCAN+rVV10 with spin–orbit coupling": []}, "charge_correction_eV": 1.78, "nearest_atoms": ["S 0.49 0.28 0.29", "Zn -1.28 -0.74 -0.92", "S -0.46 1.65 1.51", "S 1.20 -1.23 1.51", "S -0.51 -2.67 -1.80", "S -2.57 0.89 -1.80", "S -2.41 -1.39 1.11", "Zr 3.44 -0.35 0.46", "Zr 1.41 3.16 0.46", "Zr -2.40 -3.51 -0.23", "Zr -4.24 -0.32 -0.23", "S 3.19 1.84 1.73", "S 3.16 -2.18 -1.27", "S -0.31 3.83 -1.27", "S -4.24 -2.45 -1.67", "S 4.91 0.79 -1.17", "S 3.14 3.86 -1.17", "Zr 1.26 -3.59 -0.24", "Zr -2.48 2.89 -0.24"], "next_states_found": [{"higher_by_eV": {"HSE06": 0.0}, "net_spin_μB": 0, "structure": "One S lies 0.40 Å outwards and 1.16 Å sideways from a site of S, with 1 S at 2.07 Å and 2 Zr at 2.59 and 2.73 Å. One S lies in the sheet's middle plane, bridging two atoms, with 1 S at 2.09 Å, 1 Zn at 2.34 Å and 2 Zr at 2.72 and 2.77 Å. One Zn lies 0.72 Å along the normal and 0.71 Å sideways from a site of Zr, with 4 S at 2.29 (×2), 2.34 and 2.41 Å and 2 Zr at 3.14 and 3.17 Å. From it, that site's other neighbours are 1 S at 3.33 Å. A site of S is empty, and around it Zr–Zr is 3.96 Å, against 3.68 Å in the perfect sheet. Of the host's atoms, these have drawn apart: S–Zr from 2.56 to 3.27 Å. The sheet bends by 0.4 Å across the cell."}]}, {"charge": 1, "method": "HSE06", "net_spin_μB": 1, "structure": "One S lies 1.49 Å along the normal and 0.37 Å sideways from a site of Zr, with 1 S at 2.05 Å and 1 Zn at 2.38 Å. From it, that site's other neighbours are 4 S at 2.62, 3.65, 3.75 and 3.86 Å. One Zn lies 0.87 Å along the normal from a site of Zr, with 4 S at 2.31 (×2), 2.34 and 2.38 Å. A site of S is empty, and around it Zr–Zr is 4.25 Å, against 3.68 Å in the perfect sheet. Those two sites are 2.55 Å apart. The sheet bends by 0.3 Å across the cell.", "largest_moments_μB": ["S 0.41", "S 0.22", "S 0.08", "Zr 0.06"], "Bader_charges_e": ["S -0.21", "Zn +0.98"], "one_electron_levels_in_the_gap_eV": {"HSE06": ["0.54: up, filled, 84% on S, 16% on Zr", "1.77: down, empty, 68% on S, 30% on Zr"], "r²SCAN+rVV10 with spin–orbit coupling": ["0.48: filled", "1.17: empty"]}, "charge_correction_eV": 0.44, "nearest_atoms": ["S 0.66 -0.13 -1.29", "Zn 0.58 -0.45 1.06", "S 2.53 0.72 -1.41", "S -1.31 -1.63 1.66", "S 2.51 -1.61 1.62", "S 0.64 1.76 1.83", "S 0.59 -2.74 -1.41", "Zr -3.32 -0.69 0.51", "Zr -1.18 2.99 0.60", "S -2.92 3.68 -1.13", "S -4.78 0.52 -1.19", "S -3.09 -2.47 -1.24", "S 0.52 3.69 -1.10", "Zr -1.21 -3.65 0.08", "Zr 2.40 -3.65 0.08", "S -3.02 1.57 1.64", "Zr 4.31 -0.54 0.25", "Zr 2.43 2.78 0.35"], "next_states_found": [{"higher_by_eV": {"HSE06": 0.06}, "net_spin_μB": 1, "structure": "One S lies in the sheet's middle plane, bridging two atoms, with 1 S at 2.07 Å, 1 Zn at 2.34 Å and 2 Zr at 2.71 and 2.93 Å. One Zn lies 0.75 Å along the normal and 0.78 Å sideways from a site of Zr, with 4 S at 2.27, 2.29, 2.34 and 2.41 Å and 2 Zr at 3.10 Å. From it, that site's other neighbours are 2 S at 3.38 and 3.72 Å. A site of S is empty, and around it Zr–Zr is 4.01 Å, against 3.68 Å in the perfect sheet. Those two sites are 2.56 Å apart. The sheet bends by 0.3 Å across the cell."}]}, {"charge": 0, "method": "HSE06", "net_spin_μB": 0, "structure": "One Zn lies 0.86 Å along the normal and 0.72 Å sideways from a site of Zr, with 4 S at 2.27, 2.32, 2.39 and 2.45 Å and 2 Zr at 3.14 Å. From it, that site's other neighbours are 2 S at 3.08 and 3.86 Å. Of the host's atoms, these have drawn together: S–S from 3.57 to 2.11 Å. The sheet bends by 0.4 Å across the cell.", "Bader_charges_e": ["Zn +0.95"], "one_electron_levels_in_the_gap_eV": {"HSE06": [], "r²SCAN+rVV10 with spin–orbit coupling": []}, "nearest_atoms": ["Zn 0.00 0.00 -0.86", "S -1.89 1.43 -0.53", "S -0.78 2.27 1.06", "S -0.71 -2.04 -1.56", "S 1.45 1.52 -1.85", "S 1.22 -0.61 1.17", "S -2.56 -0.90 1.88", "Zr 1.21 -2.78 -0.08", "Zr 3.05 0.38 -0.21", "S 3.07 -1.79 -1.58", "Zr -2.42 -2.73 0.28", "Zr -4.24 0.30 0.63", "Zr 1.27 3.58 -0.38", "Zr -2.54 3.86 0.10"], "next_states_found": [{"higher_by_eV": {"HSE06": 0.17}, "net_spin_μB": 0, "structure": "One Zn lies 0.62 Å along the normal and 0.43 Å sideways from a site of Zr, with 4 S at 2.33 (×2), 2.40 and 2.43 Å and 2 Zr at 3.26 and 3.35 Å. From it, that site's other neighbours are 2 S at 3.44 and 3.94 Å. Of the host's atoms, these have drawn together: S–S from 3.68 to 2.08 Å. Of the host's atoms, these have drawn apart: S–Zr from 2.56 to 3.47 Å. The sheet bends by 0.4 Å across the cell."}, {"higher_by_eV": {"HSE06": 0.41}, "net_spin_μB": 0, "structure": "One S lies 1.30 Å from the sheet's middle plane, bridging two atoms, with 1 S at 2.09 Å, 1 Zn at 2.40 Å and 1 Zr at 2.81 Å. One Zn lies 0.95 Å along the normal and 0.23 Å sideways from a site of Zr, with 4 S at 2.33 (×2) and 2.40 (×2) Å and 1 Zr at 3.48 Å. From it, that site's other neighbours are 2 S at 3.21 and 3.61 Å. A site of S is empty, and around it Zr–Zr is 4.16 Å, against 3.68 Å in the perfect sheet. Those two sites are 2.56 Å apart. The sheet bends by 0.2 Å across the cell."}]}, {"charge": -1, "method": "HSE06", "net_spin_μB": 1, "structure": "One Zn lies 0.36 Å along the normal and 0.42 Å sideways from a site of Zr, with 5 S at 2.38, 2.42, 2.47, 2.49 and 2.59 Å and 3 Zr at 3.26, 3.32 and 3.56 Å. From it, that site's other neighbours are 1 S at 3.33 Å. Around a taken site of Zr, S–S has closed from 3.57 to 2.93 Å. The sheet bends by 0.3 Å across the cell.", "largest_moments_μB": ["S 0.43", "S 0.41"], "Bader_charges_e": ["Zn +1.00"], "one_electron_levels_in_the_gap_eV": {"HSE06": ["1.40: down, empty, 82% on S, 16% on Zr"], "r²SCAN+rVV10 with spin–orbit coupling": ["0.65: empty"]}, "charge_correction_eV": 0.44, "nearest_atoms": ["Zn 0.00 0.00 -0.35", "S -0.42 2.08 1.13", "S -2.09 1.14 -1.08", "S -0.46 -2.09 -1.39", "S 1.60 1.20 -1.70", "S 1.53 -0.89 1.37", "S -2.35 -1.06 1.76", "Zr 3.25 0.12 -0.13", "Zr 1.41 -2.99 0.01", "Zr 1.43 3.26 -0.28", "Zr -2.22 -2.97 0.24", "Zr -4.00 0.09 0.41", "Zr -2.29 3.41 0.05"], "next_states_found": [{"higher_by_eV": {"HSE06": 0.33}, "net_spin_μB": 1, "structure": "One Zn lies 1.12 Å along the normal from a site of Zr, with 3 S at 2.30 Å. From it, that site's other neighbours are 3 S at 3.44 Å."}]}, {"charge": -2, "method": "HSE06", "net_spin_μB": 0, "structure": "One Zn lies 1.07 Å along the normal from a site of Zr, with 3 S at 2.30 Å. From it, that site's other neighbours are 3 S at 3.40 Å.", "Bader_charges_e": ["Zn +1.00"], "one_electron_levels_in_the_gap_eV": {"HSE06": [], "r²SCAN+rVV10 with spin–orbit coupling": []}, "charge_correction_eV": 1.78, "nearest_atoms": ["Zn 0.00 0.00 0.99", "S 1.95 -1.13 1.42", "S -1.95 -1.13 1.42", "S 0.00 2.26 1.43", "S -1.94 1.12 -1.57", "S 1.94 1.12 -1.57", "S 0.00 -2.24 -1.57", "Zr -1.83 3.09 -0.15", "Zr 1.76 -3.13 -0.16", "Zr 1.83 3.09 -0.16", "Zr 3.59 0.03 -0.16", "Zr -1.77 -3.13 -0.16", "Zr -3.59 0.03 -0.16"], "next_states_found": [{"higher_by_eV": {"HSE06": 0.05}, "net_spin_μB": 0, "structure": "One Zn lies on a site of Zr, with 6 S at 2.58 (×3) and 2.61 (×3) Å and 6 Zr at 3.57 Å."}]}], "lowest_neutral_shapes_of_the_search": [{"method": "r²SCAN+rVV10, roughly, in the small cell", "above_the_lowest_eV": 0.0, "net_spin_μB": 0, "structure": "One Zn lies 0.80 Å along the normal and 0.74 Å sideways from a site of Zr, with 4 S at 2.26, 2.30, 2.38 and 2.42 Å and 2 Zr at 3.11 Å. From it, that site's other neighbours are 2 S at 3.00 and 3.80 Å. Of the host's atoms, these have drawn together: S–S from 3.58 to 2.14 Å. The sheet bends by 0.2 Å across the cell."}, {"method": "r²SCAN+rVV10, roughly, in the small cell", "above_the_lowest_eV": 0.13, "net_spin_μB": 0, "structure": "One Zn lies 0.60 Å along the normal and 0.48 Å sideways from a site of Zr, with 4 S at 2.32, 2.34, 2.38 and 2.40 Å and 2 Zr at 3.26 and 3.31 Å. From it, that site's other neighbours are 2 S at 3.44 and 3.97 Å. Of the host's atoms, these have drawn together: S–S from 3.68 to 2.09 Å. Of the host's atoms, these have drawn apart: S–Zr from 2.57 to 3.51 Å. The sheet bends by 0.2 Å across the cell."}, {"method": "r²SCAN+rVV10, roughly, in the small cell", "above_the_lowest_eV": 0.51, "net_spin_μB": 0, "structure": "One S lies 1.32 Å from the sheet's middle plane, bridging two atoms, with 1 S at 2.10 Å, 1 Zn at 2.39 Å and 1 Zr at 2.83 Å. One Zn lies 0.94 Å along the normal and 0.25 Å sideways from a site of Zr, with 4 S at 2.33 (×2), 2.35 and 2.39 Å and 1 Zr at 3.46 Å. From it, that site's other neighbours are 2 S at 3.21 and 3.57 Å. A site of S is empty, and around it Zr–Zr is 4.07 Å, against 3.68 Å in the perfect sheet. Those two sites are 2.57 Å apart."}, {"method": "r²SCAN+rVV10, roughly, in the small cell", "above_the_lowest_eV": 0.98, "net_spin_μB": 0, "structure": "One Zn lies on a site of Zr, with 4 S at 2.41 Å. From it, that site's other neighbours are 2 S at 2.76 Å. The sheet bends by 0.2 Å across the cell."}], "run_times": ["r²SCAN+rVV10 single point in our DFT code (36 atoms): 11 s on 4 vCPUs (AMD EPYC).", "r²SCAN+rVV10 rough relaxations of the search, up to eight in turn, in our DFT code, 17 runs (36 atoms): 59 to 596 s each on 4 vCPUs (AMD EPYC 9755).", "relaxations with a learned potential, and not DFT (36 atoms): 12 s on one shared H100.", "r²SCAN+rVV10 single point in our DFT code, 7 runs (108 atoms): 29 to 134 s each on 16 vCPUs (AMD EPYC, AMD EPYC 9755, Intel Xeon 6975P-C).", "r²SCAN+rVV10 relaxation in our DFT code, 15 runs (108 atoms): 117 to 570 s each on 16 vCPUs (AMD EPYC 9755, Intel Xeon 6975P-C).", "HSE06 single point in our DFT code (108 atoms): 15 s on one H200.", "HSE06 relaxation in our DFT code, 19 runs (108 atoms): 12 to 51 s each on one H100.", "HSE06 search for a lower electronic state in our DFT code, 8 runs (108 atoms): 26 to 37 s each on one H100.", "r²SCAN+rVV10 search for a lower electronic state in our DFT code, 8 runs (108 atoms): 219 to 355 s each on 16 vCPUs (AMD EPYC 9755, Intel Xeon 6975P-C).", "screened hybrid single point in our DFT code (108 atoms): 24 s on one H100.", "screened hybrid single point with a search for a lower electronic state in our DFT code, 5 runs (108 atoms): 36 to 76 s each on one H100.", "rev-vdW-DF2 single point in our DFT code (108 atoms): 21 s on 16 vCPUs (AMD EPYC).", "rev-vdW-DF2 relaxation with a search for a lower electronic state in our DFT code, 5 runs (108 atoms): 115 to 291 s each on 16 vCPUs (AMD EPYC 9755, Intel Xeon 6975P-C).", "r²SCAN+rVV10 spin–orbit single point in our DFT code (108 atoms): 16 s on one H200.", "r²SCAN+rVV10 spin–orbit single point with a search for a lower electronic state in our DFT code, 5 runs (108 atoms): 18 to 31 s each on one H100."]}